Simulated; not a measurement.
{"step": "Al(CH3)3Cl* → Al(CH3)3* + Cl*", "face": "Al₃Ta(110)", "about": "Part of a network of reactions for the thermal atomic layer deposition of Al3Ta on itself. The slab was cut from the crystal at rev-vdW-DF2's lattice (a = 3.846, c = 8.550 Å), and is 8.1 Å thick, with its lowest 57% of atoms held and Al outermost. In rev-vdW-DF2 it had the lowest surface energy of 23 endings of 9 low-index faces that aren't polar, each in its smallest cell, at chemical potentials midway between those of the film's equilibria with its two neighbouring solids. In rev-vdW-DF2's tests of this slab with Cl, CO and an adatom, a finer k-mesh than the energies' moved an energy of adsorption by up to 0.01 eV (0.7%), a wider cell (where the site was the same) by 0.01 eV (0.6%), and more held layers by 0.04 eV (2.3%), where the percentages are of those energies' mean size.", "method": "Plane-wave PAW DFT in our DFT code. rev-vdW-DF2 made the structures and vibrations, from starts that learned potentials proposed, and r²SCAN+rVV10, optB88-vdW and RPBE are single points on those structures. optB88-vdW is close kin to rev-vdW-DF2, so their agreement shows little, and RPBE has no dispersion, so it binds large fragments too weakly. A star marks what is adsorbed. Each fragment is alone in its cell on a clean face, where a film that grows is crowded and rough. Energies are electronic, with no zero-point energy unless they say so. The slab is Al66Ta18, with its lowest 48 atoms held, in a cell of 1.40 nm² by 27.5 Å, with a dipole correction. Its k-mesh is 2×2 shifted for structures and 3×3 for energies, which are extrapolated from a Gaussian smearing of 0.2 eV. Each energy had a search for lower electronic states. rev-vdW-DF2's also tested for a magnet, and the other methods have spin only where it found one. Wavenumbers are with the slab held still, so by the reduced mass the stretch of a bond to one of its atoms is too low, by up to about half where that atom is much the lighter. Reactants and products are each at their lowest found, and apart, from runs that aren't among those timed here. For a metal complex that any cycle doses, a whole silane, H2, O2, O3 and N2O, that is only among the forms in which it lands from the gas. Atoms count as bonded within 1.22 times the sum of their covalent radii plus 0.1 Å, and hollows of different stacking aren't told apart.", "search": "The learned potential PET-MAD began 18 scans and 40 guesses with the bonds half made, and refined the lowest, which it also tried at 24 other places. Another learned potential climbed from 32 copies of the lowest tops. DFT tried 3 of the lowest paths, and a lower one may exist. Moves between sites and conformers are taken to be faster than the step. One calculator jumped between all these structures, which is the likely cause of any warning on its trajectory's energy.", "known_errors": ["Against 15 barriers of small molecules on Ru, Rh, Ir and NiAl, derived from measurements (three are those of functionals that match molecular beams, one of them RPBE), the mean absolute error was 0.41 eV (46% of the mean size) in rev-vdW-DF2, 0.50 (55%) in r²SCAN+rVV10, 0.35 (39%) in optB88-vdW and 0.16 (18%) in RPBE. On average rev-vdW-DF2 put the 7 from the gas 0.56 eV (77%) too low, the 5 splittings on the surface 0.29 eV (31%) too low and the 3 recombinations 0.28 eV (22%) too high. In rev-vdW-DF2, 29 differences between them of over 0.2 eV (0.87 on average) were 58% off, and 86% had the right sign. So rev-vdW-DF2 missed our pass mark (0.2 eV and 25%, with differences under 50% off and 85% right in sign). RPBE met it. Trends between faces are barely tested. No measured case had a halogen, a precursor or a large ligand, or was on Mo or a silicide.", "In all 26 whole reactions that were checked against tabulated enthalpies (of metal halides, carbonyls and RuO₄), all four methods put the way from the gaseous precursor to the film too far uphill, by a mean 1.6 to 1.9 eV a molecule (47% to 57% of the mean size). Their spread doesn't show this error, and how it's shared among the steps is unknown.", "A random 162 steps were searched again on PET-MAD alone, about three times as hard and from another seed. In rev-vdW-DF2 its top was over 0.1 eV lower (about 14% of a typical barrier) in 24, and that much higher in 11. Only 10 of the lower ones were converged saddles that lead to the products, and those were at most 0.5 eV lower.", "As a test of the program alone, VASP made r²SCAN+rVV10 single points on the same structures for 1099 steps of smaller fragments without spin. Its barriers differed from our DFT code's by a mean 0.004 eV (0.6% of their mean size), and by at most 0.03."], "outcome": "On the lowest proposed path DFT couldn't converge this step's saddle, so the barrier is only an estimate, which may be too high or too low. The top is no stationary point: DFT relaxed it with its reacting coordinates held where PET-MAD's path was highest, and with springs on any other bond within the adsorbate that was about to part. ", "reaction_energy_eV": {"rev-vdW-DF2": -0.39, "r²SCAN+rVV10": -0.55, "optB88-vdW": -0.23, "RPBE": -0.15, "range": "0.40 eV, 121% of their mean size (0.32 eV without RPBE)", "signs": "agree"}, "in_rev-vdW-DF2": {"apart": {"Al(CH3)3Cl*": "Cl to 1 Al", "Al(CH3)3*": "Al to 2 Al and 1 Ta; C to 1 Al (×2)", "Cl*": "Cl to 2 Al"}, "at_the_top": {"bonds_to_the_slab_Å": {"Cl14–Al(s)": [2.35, 2.6]}, "own_bonds_Å": {"Al1–C2": 1.98, "Al1–C6": 1.97, "Al1–C10": 1.96}, "bader_charge_e": -0.92, "bader_charges_e": {"Al1": 2.25, "C2": -0.73, "C6": -0.72, "C10": -0.72, "Cl14": -0.87}, "work_function_eV": {"clean": 4.01, "with_it": 4.27}, "largest_move_of_a_slab_atom_Å": 0.1, "wavenumbers_cm-1": "52i 7 24 32 41 61 71 82 99 107 127 164 171 179 222 498 534 556 572 617 631 686 723 733 1153 1163 1184 1388 1389 1396 1396 1401 1406 2889 2891 2925 2954 2963 2981 2988 2996 3016", "structure_Å": "Al1 0.00 0.00 3.94; C2 -1.82 -0.33 3.25; H3 -2.02 0.18 2.29; H4 -2.06 -1.40 3.14; H5 -2.55 0.08 3.98; C6 0.91 1.68 3.47; H7 1.65 1.47 2.67; H8 1.48 2.12 4.31; H9 0.22 2.45 3.09; C10 0.71 -1.23 5.29; H11 1.78 -1.09 5.49; H12 0.56 -2.28 4.99; H13 0.18 -1.10 6.25; Cl14 2.41 -1.62 2.11; Al(s) 1.24 -1.85 0.09; Al(s) 3.98 -1.86 0.06"}}, "run_times": ["a search for a fragment's poses with the learned potential PET-MAD (98 atoms): 677 s on 16 vCPUs (AMD EPYC).", "a search for a step's saddles with the learned potential PET-MAD (98 atoms): 1,889 s on 16 vCPUs (Intel Xeon).", "rev-vdW-DF2 search for a saddle and its ends in our DFT code, with the learned potential PET-MAD choosing the steps (98 atoms): 2,619 s on 16 vCPUs (AMD EPYC).", "rev-vdW-DF2 relaxation of a slab in our DFT code (84 atoms): 35 s on 16 vCPUs (AMD EPYC).", "rev-vdW-DF2 single point on a slab in our DFT code, with a search for lower electronic states, 3 runs (84 to 98 atoms): 17 to 291 s each on 16 vCPUs (AMD EPYC).", "r²SCAN+rVV10 single point on a slab in our DFT code, with a search for lower electronic states, 2 runs (84 to 98 atoms): 101 to 311 s each on 16 vCPUs (AMD EPYC, Intel Xeon).", "optB88-vdW single point on a slab in our DFT code, with a search for lower electronic states, 2 runs (84 to 98 atoms): 38 to 61 s each on 16 vCPUs (AMD EPYC).", "RPBE single point on a slab in our DFT code, with a search for lower electronic states, 2 runs (84 to 98 atoms): 43 to 56 s each on 16 vCPUs (AMD EPYC).", "searches for saddles and their ends with a learned potential, and not DFT (98 atoms): 19 s on one shared H100.", "rev-vdW-DF2 force constants of an adsorbate by finite differences in our DFT code, 3 runs (98 atoms): 514 to 694 s each on 16 vCPUs (AMD EPYC)."]}